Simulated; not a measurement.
{"material": "amorphous Sn₄₇In₃₂Al₂₁ oxide", "family": "amorphous oxide semiconductors", "design": {"base": "Sn", "second": "In", "second_percent": 32, "third": "Al", "third_percent": 21, "fourth": null, "fourth_percent": 0}, "nominal_atomic_percent": {"Al": 7.68, "In": 11.7, "O": 63.44, "Sn": 17.18}, "method": "One cell of this glass, which learned potentials quenched from the melt and DFT then relaxed. One cell's values scatter about the glass's. Springs kept the hot anions from pairing. So fast a quench leaves more disorder than a real glass has, and the composition may really crystallise or unmix. VASP then calculated the cells in r²SCAN+rVV10 at one k-point, without spin. A cell counts as relaxed if no force is over 0.15 eV/Å. A learned potential proposes how the ions follow a strain or a field, and directions in which it slides are pinned. That can leave one cell's modulus a fifth too high. The moduli are Voigt's averages, an upper bound. Neighbours are counted within 1.32 times the cation's usual distance to its three nearest anions, and their means are over the cations. The mean bond length averages each kind of bond's median. The formation energy is from the elements' crystals and molecules, whose runs had their own cutoff and k-meshes, with no correction. The electrons' responses are plain r²SCAN's. The spectrum is of independent electrons on a finer mesh, with the empty bands raised by HSE06's shift. Tauc's line is fitted where α is 30,000 to 200,000 per cm, and no gap is given where it ends well below the cells' lowest transitions. The index is at 633 nm, from ε∞ in a finite field, with that spectrum's dispersion.", "check_against_measurements": {"summary": "Against measurements on dense films and bulk glasses of oxides and oxynitrides, this method's mean error, and its root-mean-square error in a change, were: density 1% low and 5% (45 cases); Young's modulus 18% low and 21% (29 cases); index 1% high and 3% (34 cases); dielectric constant κ 3% low and 37% (76 cases); Tauc gap 13% low and 23% (31 cases, and 1 with no value). Over amorphous materials of all sorts, they were 1% high and 2% for 50 bond lengths, and 1% high and 13% for 53 coordination numbers. No formation energy or thermal conductivity was compared.", "properties": {"density": {"bar": "met", "least_change_taken_as_resolved": "12%"}, "Young's modulus": {"bar": "missed, with an error in a change of 21% (23% among films), against a bar of 11% and 64% for predicting no change", "least_change_taken_as_resolved": "26%"}, "refractive index": {"bar": "missed, with an error in a change of 4.1% among films, against a bar of 3.5% and 19% for predicting no change", "least_change_taken_as_resolved": "7%"}, "dielectric constant κ": {"bar": "missed, with an error in a change of 37% (45% among films), against a bar of 15% and 90% for predicting no change", "least_change_taken_as_resolved": "57%"}, "mean bond length": {"bar": "missed, with an error in a change of 2.7% among films, against a bar of 2% and 22% for predicting no change", "least_change_taken_as_resolved": "4%"}, "mean coordination number": {"bar": "missed, with an error in a change of 13% (15% among films), against a bar of 10% and 69% for predicting no change", "least_change_taken_as_resolved": "17%"}}}, "atoms_in_the_cell": {"Al": 8, "In": 12, "O": 64, "Sn": 17}, "density_g_per_cm3": 6.194, "youngs_modulus_gpa": 128.814, "mean_coordination": 5.676, "mean_bond_length_angstrom": 2.061, "formation_energy_ev_per_atom": -2.046, "bulk_modulus_gpa": 112.464, "shear_modulus_gpa": 49.199, "failures": [], "structure_from_the_learned_potential": {"cubic_cell_side_angstrom": 10.782, "positions_angstrom": {"Al": [[1.602, 5.765, 0.699], [4.139, 3.673, 0.678], [5.892, 7.849, 2.289], [9.398, 7.85, 6.559], [5.455, 2.122, 3.475], [1.588, 10.616, 9.968], [7.124, 5.833, 0.254], [7.468, 10.155, 7.971]], "In": [[1.945, 7.96, 7.553], [10.598, 5.755, 8.82], [0.054, 6.276, 3.633], [1.667, 2.762, 9.484], [10.377, 10.649, 7.727], [6.826, 10.459, 1.902], [9.139, 4.587, 5.874], [10.361, 1.307, 3.666], [2.895, 8.221, 1.427], [3.884, 6.67, 4.645], [5.15, 8.889, 9.674], [6.979, 2.816, 0.558]], "O": [[6.605, 10.709, 6.275], [1.362, 9.704, 8.439], [3.622, 3.904, 9.711], [9.853, 7.849, 4.883], [2.98, 6.583, 10.712], [8.402, 0.245, 4.016], [0.218, 6.735, 10.592], [7.888, 5.032, 9.464], [8.887, 9.52, 6.805], [1.45, 6.885, 2.101], [6.702, 8.533, 8.205], [0.2, 9.809, 0.206], [8.176, 7.28, 10.402], [9.608, 7.5, 2.337], [2.61, 2.988, 5.155], [3.072, 9.904, 0.137], [1.611, 1.638, 3.068], [4.449, 2.526, 7.243], [5.915, 2.311, 5.118], [6.847, 6.478, 1.937], [1.785, 1.386, 0.313], [0.638, 4.313, 10.53], [1.944, 5.767, 8.07], [4.527, 1.853, 0.35], [6.862, 8.86, 3.454], [0.215, 5.432, 5.64], [8.793, 9.76, 1.535], [6.43, 2.78, 9.285], [7.408, 3.586, 6.645], [0.257, 4.246, 2.668], [5.026, 8.102, 5.561], [5.638, 5.018, 4.415], [2.681, 4.379, 1.412], [2.264, 5.358, 4.173], [9.028, 2.639, 10.284], [4.297, 7.433, 2.772], [3.839, 7.804, 8.413], [6.864, 2.829, 2.715], [7.406, 0.859, 0.423], [3.785, 5.3, 6.297], [5.632, 5.342, 7.852], [0.192, 1.089, 9.332], [5.717, 4.456, 0.833], [8.321, 6.476, 6.856], [5.625, 8.99, 0.966], [9.884, 4.087, 7.835], [2.117, 8.1, 5.421], [8.426, 1.277, 7.558], [9.371, 2.54, 5.023], [9.868, 1.726, 1.671], [2.877, 9.92, 2.853], [10.649, 7.522, 7.727], [1.007, 0.449, 6.013], [1.572, 3.026, 7.448], [8.293, 4.564, 1.252], [2.924, 1.016, 8.679], [8.793, 10.122, 9.311], [5.407, 0.357, 3.294], [5.837, 10.74, 8.905], [3.575, 0.013, 5.483], [0.134, 10.054, 3.614], [8.731, 5.329, 4.022], [5.723, 6.648, 10.03], [3.993, 2.581, 2.625]], "Sn": [[5.406, 9.865, 4.954], [9.745, 8.174, 0.445], [10.04, 3.61, 1.051], [2.2, 3.582, 3.21], [1.912, 4.633, 6.25], [7.129, 4.839, 3.052], [1.86, 9.91, 4.64], [3.048, 0.793, 1.685], [2.703, 1.527, 6.616], [7.757, 1.485, 5.621], [9.082, 9.08, 3.524], [9.443, 0.522, 0.018], [5.426, 4.059, 6.256], [4.829, 1.646, 9.072], [7.113, 6.633, 8.423], [3.959, 5.872, 9.05], [8.226, 3.184, 8.505]]}}, "structure_relaxed_by_dft": {"cubic_cell_side_angstrom": 10.751, "positions_angstrom": {"Al": [[1.585, 5.745, 0.673], [4.131, 3.649, 0.777], [5.865, 7.85, 2.268], [9.341, 7.835, 6.528], [5.442, 2.141, 3.448], [1.632, 10.587, 9.917], [7.148, 5.856, 0.254], [7.44, 10.153, 7.949]], "In": [[1.915, 7.893, 7.551], [10.476, 5.731, 8.815], [0.051, 6.254, 3.622], [1.658, 2.765, 9.488], [10.356, 10.608, 7.7], [6.813, 10.471, 1.885], [9.088, 4.571, 5.838], [10.355, 1.32, 3.658], [2.87, 8.178, 1.41], [3.86, 6.644, 4.635], [5.084, 8.907, 9.642], [6.975, 2.816, 0.564]], "O": [[6.565, 10.675, 6.237], [1.371, 9.666, 8.396], [3.656, 3.843, 9.734], [9.821, 7.833, 4.861], [2.987, 6.543, 10.685], [8.352, 0.264, 3.969], [0.234, 6.736, 10.541], [7.921, 5.043, 9.412], [8.843, 9.509, 6.763], [1.428, 6.846, 2.087], [6.663, 8.534, 8.196], [0.25, 9.784, 0.213], [8.185, 7.273, 10.354], [9.585, 7.484, 2.322], [2.609, 2.974, 5.153], [3.113, 9.844, 0.098], [1.671, 1.609, 3.066], [4.435, 2.515, 7.23], [5.871, 2.293, 5.099], [6.859, 6.506, 1.931], [1.839, 1.36, 0.321], [0.612, 4.316, 10.505], [1.912, 5.712, 8.093], [4.568, 1.814, 0.407], [6.819, 8.87, 3.443], [0.198, 5.414, 5.622], [8.781, 9.748, 1.519], [6.401, 2.828, 9.278], [7.368, 3.568, 6.621], [0.229, 4.178, 2.718], [5.04, 8.057, 5.523], [5.593, 5.003, 4.399], [2.618, 4.354, 1.394], [2.253, 5.344, 4.165], [9.025, 2.636, 10.251], [4.28, 7.392, 2.746], [3.824, 7.76, 8.384], [6.897, 2.802, 2.729], [7.41, 0.867, 0.39], [3.749, 5.284, 6.309], [5.618, 5.316, 7.833], [0.216, 1.085, 9.312], [5.711, 4.455, 0.919], [8.259, 6.464, 6.804], [5.624, 8.995, 0.95], [9.857, 4.053, 7.784], [2.1, 8.054, 5.402], [8.359, 1.256, 7.551], [9.361, 2.516, 5.04], [9.882, 1.71, 1.663], [2.85, 9.848, 2.833], [10.582, 7.49, 7.704], [0.997, 0.444, 5.988], [1.568, 2.995, 7.448], [8.281, 4.577, 1.234], [2.927, 0.987, 8.668], [8.795, 10.078, 9.28], [5.298, 0.383, 3.213], [5.816, 10.745, 8.866], [3.561, 0.002, 5.455], [0.125, 10.03, 3.604], [8.683, 5.3, 3.985], [5.721, 6.615, 10.016], [4.023, 2.708, 2.599]], "Sn": [[5.376, 9.83, 4.914], [9.741, 8.174, 0.435], [10.01, 3.601, 1.065], [2.196, 3.574, 3.217], [1.879, 4.609, 6.265], [7.067, 4.84, 3.015], [1.846, 9.864, 4.625], [3.103, 0.756, 1.693], [2.697, 1.505, 6.608], [7.723, 1.476, 5.596], [9.048, 9.065, 3.504], [9.445, 0.519, 0.012], [5.391, 4.043, 6.235], [4.806, 1.682, 9.075], [7.077, 6.635, 8.394], [3.96, 5.83, 9.037], [8.202, 3.167, 8.476]]}}, "run_times": ["melt and quench on the learned potential PET-MAD-S 1.6 (with VASP's single points, to correct its pressure), 5 runs (96 to 104 atoms): 3,631 to 5,673 s each on 16 vCPUs (AMD EPYC).", "r²SCAN+rVV10 relaxation in VASP, 6 runs (96 to 104 atoms): 320 to 1,445 s each on 16 vCPUs (AMD EPYC, Intel Xeon).", "r²SCAN response to a field in VASP, 4 runs (96 to 104 atoms): 1,324 to 3,123 s each on 16 vCPUs (AMD EPYC, Intel Xeon).", "r²SCAN+rVV10 force constants in VASP, 4 runs (96 to 104 atoms): 913 to 1,111 s each on 16 vCPUs (AMD EPYC).", "r²SCAN+rVV10 elastic constants in VASP, 6 runs (96 to 104 atoms): 1,086 to 1,648 s each on 16 vCPUs (AMD EPYC, Intel Xeon).", "HSE06 levels in VASP, 4 runs (96 to 104 atoms): 162 to 426 s each on 16 vCPUs (AMD EPYC, Intel Xeon).", "r²SCAN optical spectrum in VASP, 4 runs (96 to 104 atoms): 1,733 to 3,113 s each on 16 vCPUs (AMD EPYC).", "melt and quench on the learned potential PET-MAD-S 1.6 (96 atoms): 4,404 s on 16 vCPUs (AMD EPYC)."]}